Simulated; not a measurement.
{"formula": "Li3Ce2MnS6", "space_group": "C2/m", "property": "relaxed structure and formation energy", "method": {"name": "r²SCAN", "program": "dft", "known_error": "On magnetic metals in our tests, it missed measured formation enthalpies by 0.08 eV per atom and volumes by 2% on average. Its competing phases and elements may have used any of our builds. Put on one zero, their energies agreed within 0.13 meV per atom in nine of ten, but about one magnetic run in fifty ended in another state."}, "notes": ["A learned potential took the relaxation's first steps, and DFT finished it. No distortion of lower symmetry was looked for, except any that an order of spins or orbitals brings, so the crystal may be unstable against one.", "The hull is built from a list of measured and predicted phases of these elements, in the same method. Most of those were relaxed by a learned potential and then loosely by DFT, which in a few left the potential's cell as it was.", "In our tests the cohesive energies of 22 transition metals missed by 0.4 eV per atom on average, and a compound carries its elements' errors in proportion.", "The states at the Fermi level are averaged over about 0.1 eV.", "A label such as Li1 counts that element's sites, in the structure's order.", "The formation energy is relative to bcc Li, fcc Ce, antiferromagnetic δ-Mn (lower in r²SCAN than its usual form) and orthorhombic S₈.", "Our list of phases has no other structure of this formula, so none was compared.", "r²SCAN leaves the 4f electron of trivalent Ce at the Fermi level, which can make an insulator a metal. A partly filled 4f shell has several states in r²SCAN, and a calculation can end in one that is up to 0.1 eV per atom above the lowest.", "Without a U, r²SCAN can turn an insulating sulfide or selenide with moments into a metal, as r²SCAN did GaV₄S₈ in our tests, though most such metals had no gap in HSE06 either.", "r²SCAN can give a metal moments that are too large, or that the real one lacks, and can choose the wrong order.", "The moment on Ce is the spin alone, without the orbital moment, which opposes the spin and is usually larger."], "caution": "Some of these results are doubtful; see the notes after them.", "structure": {"cell": {"a": 6.769, "b": 11.734, "c": 6.546, "beta": 109.82}, "sites": [["Li", "2a", 0, 0, 0], ["Li", "4g", 0, 0.3434, 0], ["Ce", "4h", 0, 0.1676, 0.5], ["Mn", "2d", 0, 0.5, 0.5], ["S", "4i", 0.2605, 0, 0.7479], ["S", "8j", 0.2425, 0.3401, 0.7497]], "relaxed_in": "r²SCAN", "before_relaxation": {"source": "a calculated one from the Alexandria database", "space_group": "C2/m", "cell": {"a": 6.749, "b": 11.694, "c": 6.539, "beta": 109.84}, "sites": [["Li", "2a", 0, 0, 0], ["Li", "4g", 0, 0.3412, 0], ["Ce", "4h", 0, 0.1674, 0.5], ["Mn", "2d", 0, 0.5, 0.5], ["S", "4i", 0.2622, 0, 0.7479], ["S", "8j", 0.2426, 0.3405, 0.7506]]}}, "values": {"formation_energy_eV_per_atom": -1.75, "energy_above_hull_meV_per_atom": 36, "cohesive_energy_eV_per_atom": 4.55, "band_gap_eV": 0.0, "states_at_fermi_level_per_eV_per_atom": 0.83, "unenhanced_sommerfeld_coefficient_mJ_per_K2_per_mol_of_atoms": 1.96, "density_g_per_cm3": 3.72, "volume_Å3_per_atom": 20.38, "magnetic_order": "ferromagnetic", "kind_of_order_is_decided_in_this_method": false, "net_moment_μB_per_formula_unit": 6.0, "dimensions_of_bonding": 3, "is_polar": false, "nearest_neighbours_Å": {"Li–S": 2.63, "Mn–S": 2.65, "Ce–S": 2.76}, "neighbours": {"Li1": "6 S (4 at 2.70 and 2 at 2.79 Å) [LiS₆ octahedron]", "Li2": "6 S (2 at 2.63, 2 at 2.68 and 2 at 2.90 Å) [LiS₆ octahedron, uneven bonds, angles 84 to 92°]", "Ce": "6 S (2 at 2.76 and 4 at 2.77 Å) [CeS₆ octahedron, angles 85 to 92°]", "Mn": "6 S (2 at 2.65 and 4 at 2.66 Å) [MnS₆ octahedron]", "S1": "3 Li (2 at 2.63 and 1 at 2.79 Å), 1 Mn at 2.65 Å and 2 Ce at 2.77 Å", "S2": "1 Mn at 2.66 Å, 3 Li (1 at 2.68, 1 at 2.70 and 1 at 2.90 Å) and 2 Ce at 2.76 and 2.77 Å"}, "shortest_distances_of_other_pairs_Å": {"Li–Li": 3.68, "Li–Mn": 3.75, "Li–Ce": 3.82, "Ce–Ce": 3.9, "Ce–Mn": 3.9}, "lowest_mixture_of_other_formulas": [{"formula": "Ce3S5", "space_group": "Pnma", "share_of_atoms": 0.444, "formation_energy_eV_per_atom": -2.314, "structure_is_by_analogy": true}, {"formula": "Li2S", "space_group": "Fm-3m", "share_of_atoms": 0.333, "formation_energy_eV_per_atom": -1.511, "structure_is_from": "the Materials Project"}, {"formula": "MnS", "space_group": "F-43m", "share_of_atoms": 0.111, "formation_energy_eV_per_atom": -1.12, "structure_is_from": "the Materials Project"}, {"formula": "LiMnS2", "space_group": "Pnnm", "share_of_atoms": 0.111, "formation_energy_eV_per_atom": -1.166, "structure_is_from": "our own calculations"}], "energy_above_that_mixture_meV_per_atom": 36}, "notes_on_the_results": {"notes": ["Through its 6 S, each Li shares edges with 6 Li, 4 Ce and 2 Mn, and corners with 4 Ce and 2 Mn. Through its 6 S, Ce shares edges with 6 Li, 3 Ce and 3 Mn, and corners with 6 Li. Through its 6 S, Mn shares edges with 6 Li and 6 Ce, and corners with 6 Li.", "The MnS in the mixture lies 45 meV per atom below its usual form, which is in space group Fm-3m (COD 9008675).", "The magnetic order is undecided, since an order that lay near or below parallel spins in rougher runs has no final run on this structure.", "Any gap is under 0.05 eV. Its Fermi level lies less than 0.1 eV above a gap of about 0.4 eV, with 1 electron between them for every 12 atoms, and less than 0.1 eV below a gap of about 0.6 eV, with 1 hole between them for every 12 atoms."]}, "run_times": {"relaxation_and_ground_state": ["The learned potential PET-OMat, first guess at the structure, which DFT may not use (12 atoms): 7 s on 4 vCPUs (AMD EPYC).", "r²SCAN single point (12 atoms, 36 k-points, spin-polarised): 2.8 min on 4 vCPUs (Intel Xeon).", "r²SCAN single point, 7 runs (spin-polarised): from 25 s (12 atoms, 192 k-points, light settings) to 68 s (24 atoms, 96 k-points, light settings) on 16 vCPUs (Intel Xeon), summing to 5.4 min.", "r²SCAN relaxation, 2 runs (180 k-points, spin-polarised): 42 s (12 atoms, 6 steps) and 1.7 min (24 atoms, 4 steps) on 16 vCPUs (Intel Xeon).", "r²SCAN single point, 16 runs (spin-polarised): from 9 s (12 atoms, 192 k-points, light settings) to 66 s (24 atoms, 180 k-points) on 16 vCPUs, summing to 8.9 min.", "r²SCAN relaxation (12 atoms, 360 k-points, spin-polarised, 6 steps): 2.9 min on 16 vCPUs (Intel Xeon).", "r²SCAN single point with band energies, 3 runs (12 atoms, 392 k-points, spin-polarised): from 35 s (bands at 45 k-points) to 94 s (bands at 484 k-points) on 16 vCPUs, summing to 3.0 min.", "Together these used 6.2 vCPU-hours."]}}